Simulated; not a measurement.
{"formula": "C10H8Cl2N2OPb", "space_group": "C2", "property": "Bader charges", "method": {"name": "r²SCAN+rVV10, with Bader's analysis of the density", "program": "our DFT code", "known_error": "In our tests on over 100 crystals, our DFT code's and VASP's mean charges of an element differed by 0.01 e in the median, and by about 0.3 e at most, in perchlorates, where our DFT code's match a calculation with all the electrons."}, "notes": ["Sites are numbered by element in the order of the structure's list, and are given only where an element's atoms differ by 0.05 e or more.", "A Bader charge is not an oxidation state: in a salt it's usually smaller, and in an alloy it also counts how the atoms share the space.", "Our own script averages the atoms' charges, and gives any maximum of the density on a bond between two like atoms of a non-metal or metalloid to those atoms.", "The values leave out spin–orbit coupling.", "The remaining notes are on the crystal's structure and ground state.", "The gap in r²SCAN+rVV10 is typically 20 to 30% too narrow, by our tests."], "values": {"mean_charges_e": {"N": -1.03, "H": 0.11, "Pb": 1.35, "C": 0.19, "O": -0.67, "Cl": -0.71}, "charges_of_unlike_sites_e": {"N1": -1.34, "N2": -0.72, "H1": 0.08, "H2": 0.15, "H3": 0.11, "H4": 0.12, "H5": 0.11, "H6": 0.08, "H7": 0.1, "H8": 0.17, "Pb1": 1.38, "Pb2": 1.32, "C1": 0.53, "C2": -0.03, "C3": 0.42, "C4": 0.01, "C5": 0.54, "C6": 0.0, "C7": 0.01, "C8": -0.02, "C9": 0.42, "C10": 0.01}, "mean_basin_volumes_Å3": {"N": 12.5, "H": 6.0, "Pb": 23.5, "C": 10.6, "O": 16.5, "Cl": 34.0}}, "structure": {"cell": {"a": 16.554, "b": 3.995, "c": 17.797, "beta": 94.62}, "sites": [["N", "4c", 0.1162, 0, 0.4104], ["N", "4c", 0.1688, 0.0052, 0.8957], ["H", "4c", 0.04, 0.7476, 0.332], ["H", "4c", 0.077, 0.1883, 0.8219], ["H", "4c", 0.1186, 0.8704, 0.2252], ["H", "4c", 0.1392, 0.9753, 0.7084], ["H", "4c", 0.1668, 0.0767, 0.1405], ["H", "4c", 0.1992, 0.2623, 0.4799], ["H", "4c", 0.213, 0.911, 0.6208], ["H", "4c", 0.2366, 0.3041, 0.0355], ["Pb", "2a", 0, 0.0919, 0], ["Pb", "2b", 0, 0.8841, 0.5], ["C", "4c", 0.0953, 0.8948, 0.3402], ["C", "4c", 0.1402, -0.0342, 0.2801], ["C", "4c", 0.1331, 0.0477, 0.825], ["C", "4c", 0.1696, 0.9276, 0.7636], ["C", "4c", 0.1846, 0.1777, 0.4224], ["C", "4c", 0.2109, 0.1571, 0.2915], ["C", "4c", 0.2236, 0.2059, 0.1533], ["C", "4c", 0.2334, 0.2603, 0.3655], ["C", "4c", 0.2386, 0.8288, 0.9067], ["C", "4c", 0.2439, 0.7588, 0.7725], ["O", "4c", 0.1385, 0.1428, 0.9538], ["Cl", "4c", 0.0395, 0.5983, 0.1137], ["Cl", "4c", 0.0824, 0.355, 0.595]], "relaxed_in": "r²SCAN+rVV10", "starting_structure": "a measured one from the Crystallography Open Database"}, "ground_state": {"method": "r²SCAN+rVV10", "program": "our DFT code", "energy_above_hull_meV_per_atom": 278, "magnetic_order": "none"}, "notes_on_the_results": {"notes": ["The basins leave out 2% of the cell, where the density is under 0.001 electrons per bohr³."]}, "run_times": {"this_property": ["Our DFT code, r²SCAN+rVV10 single point with Bader charges (48 atoms, 80 k-points): 43 s on 16 vCPUs (AMD EPYC)."]}}